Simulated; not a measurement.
{"formula": "AgCu2TaS4", "space_group": "P-42m", "property": "surface energy and band edges", "of": {"face": "(0 0 1)", "termination": "half a plane of Ag, with 2 S at 1.72 Å beneath it as cut"}, "method": {"name": "r²SCAN on a slab, with HSE06 for the band edges that are marked so", "program": "dft", "known_error": "In our tests on ten faces, ionisation energies were on average 0.4 eV off in HSE06 and 0.8 in r²SCAN, and up to 1.1 and 1.7 too low (MgO), and seven faces' affinities 0.3 and 0.4 eV off on average, and up to 0.9 and 1.2; the surface energy is untested."}, "notes": ["The band edges are the crystal's own, and leave out the face's states in the gap.", "The cut leaves half of one plane on each side, and a face that ends in a whole plane can have very different values.", "The cut breaks 6.5 Ag–S (2.58 Å) bonds per nm², besides 3.3 Ag–Ta (2.99 Å) contacts, for the two new faces together.", "The slab is bare and stoichiometric. A learned potential (PET-OMat) chose its cut and starting positions, from which r²SCAN relaxed it, with its middle held. A reconstruction may have been missed.", "The values leave out spin–orbit coupling.", "The remaining notes are on the crystal's structure and ground state.", "r²SCAN puts Cu's and Ag's filled d levels too high, so such a compound's gap is typically 0.6 to 1.1 eV too narrow, and can close."], "values": {"surface_energy_J_per_m2": 0.4, "ionisation_energy_eV": 4.34, "electron_affinity_eV": 2.33, "ionisation_energy_hse06_eV": 4.79, "electron_affinity_hse06_eV": 2.01, "gap_at_face_eV": 1.44, "empty_surface_states_below_conduction_bottom_eV": 0.57, "tensile_surface_stress_averaged_over_directions_N_per_m": 0.0, "outer_atoms_move_out_from_slab_middle_A": {"Ag": -0.2}}, "structure": {"cell": {"a": 5.536, "c": 5.982}, "sites": [["Ag", "1a", 0, 0, 0], ["Cu", "2f", 0.5, 0, 0.5], ["Ta", "1c", 0, 0, 0.5], ["S", "4n", 0.2467, 0.2467, 0.287]], "relaxed_in": "r²SCAN", "starting_structure": "a calculated one, made by putting other elements into a structure from the Materials Project or the Crystallography Open Database and relaxing it with the learned potential PET-OMat", "slab": {"atoms": 64, "thickness_A": 23.9, "surface_cell": {"a": 7.83, "b": 7.83, "gamma": 90.0}}}, "ground_state": {"method": "r²SCAN", "program": "dft", "energy_above_hull_meV_per_atom": 0, "magnetic_order": "none"}, "run_times": {"this_property": ["The learned potential PET-OMat, first guess at the structure, which DFT may not use (8 atoms): 10 s on 4 vCPUs (AMD EPYC).", "The learned potential PET-OMat, screening and relaxations of candidate slabs, 3 runs (at most 128 atoms): from 1.7 min (1 face) to 7.0 min (12 faces) on 16 vCPUs (AMD EPYC), summing to 11 min.", "r²SCAN relaxation in a fixed cell, 6 runs (cell with vacuum): from 18 s (48 atoms, 4 k-points, 5 steps) to 95 s (80 atoms, 4 k-points, 6 steps) on 16 vCPUs (AMD EPYC), summing to 4.6 min.", "r²SCAN single point, 7 runs (cell with vacuum): from 16 s (48 atoms, 9 k-points) to 61 s (80 atoms, 6 k-points) on 16 vCPUs (AMD EPYC), summing to 3.3 min.", "r²SCAN single point, 5 runs: from 10 s (16 atoms, 45 k-points) to 33 s (48 atoms, 4 k-points, cell with vacuum) on 4 vCPUs (AMD EPYC), summing to 1.8 min.", "r²SCAN single point with band energies, 3 runs (cell with vacuum): from 40 s (64 atoms, 9 k-points, bands at 10 k-points) to 2.4 min (80 atoms, 6 k-points, bands at 14 k-points) on 16 vCPUs (AMD EPYC), summing to 3.9 min.", "r²SCAN single point with band energies (8 atoms, 54 k-points, bands at 1 k-point): 7 s on 4 vCPUs (AMD EPYC).", "HSE06 single point with band energies (8 atoms, 54 k-points, bands at 5 k-points): 16 s on 16 vCPUs (AMD EPYC).", "HSE06 single point, 3 runs (48 atoms, 4 k-points, cell with vacuum): 82 s to 2.3 min each on 16 vCPUs (AMD EPYC), summing to 5.1 min.", "Together these used 7.6 vCPU-hours.", "These runs were for 3 cuts of its faces together."]}}